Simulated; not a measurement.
{"formula": "CdTe", "space_group": "F-43m", "property": "the optical frequencies, with the atoms that move in each", "method": {"name": "lattice dynamics at Γ, starting from the crystal as relaxed in vdW-DF2", "program": "VASP 6.6.1", "run_in": "vdW-DF2", "as_run": ["VASP calculated the vibrations at Γ from displacements in vdW-DF2, for the relaxed crystal."], "in_general": "The harmonic frequencies at the zone centre of the primitive cell are calculated in the ground state's own method and magnetic order, for a metal or an insulator. They leave out the longitudinal shift, anharmonicity and the rest of the zone, so they can't show that a crystal is stable. Against 15 or more crystals' measurements, r²SCAN's and HSE06's highest frequency was typically 2 or 3% off, more if soft. Our DFT code gives the force constants, or VASP the forces on displaced atoms, from which our own scripts take them. The scripts impose the crystal's symmetry and the acoustic sum rule, and find the modes."}, "notes": ["VASP calculated the vibrations at Γ from displacements in vdW-DF2, for the relaxed crystal."], "values": {"lowest_optical_vibration_at_Γ_in_cm⁻¹": 119, "highest_vibration_at_Γ_without_the_longitudinal_shift_in_cm⁻¹": 119}, "structure": {"cell": {"a": 6.803}, "sites": [["Cd", "4a", 0, 0, 0], ["Te", "4c", 0.25, 0.25, 0.25]], "relaxed_in": "vdW-DF2", "starting_structure": "a measured one from the Crystallography Open Database"}, "notes_on_the_results": {"notes": ["Optical vibrations at Γ in cm⁻¹: 119 (×3). Its kinetic energy is 53% Cd and 47% Te. In a polar crystal these are the transverse frequencies.", "Each element's frequency in cm⁻¹, if one of its atoms moved in every primitive cell, all in step, with the other atoms held, as a root mean square over sites and directions: Cd 86 and Te 81. The root mean square of all the frequencies at Γ, with the three acoustic ones as zero, is 84 cm⁻¹."]}, "run_times": {"this_calculation": ["VASP, vdW-DF2 forces in one displaced cell for Γ phonons, 2 runs (2 atoms, 14×14×14 k-mesh): 73 s to 1.8 min each on 16 vCPUs."]}}